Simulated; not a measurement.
{"formula": "C8H6Br2Cl2CuN4", "space_group": "P2_1/c", "property": "effective masses", "method": {"name": "r²SCAN+rVV10 without spin–orbit coupling or phonons, as the bare bands' conductivity masses, averaged over each edge's carriers at 300 K", "program": "The DFT code and BoltzTraP2 26.3.1", "known_error": "We have no test on magnets or on bands as narrow as its electrons', whose masses depend strongly on the functional, and whose real carriers often hop as small polarons."}, "notes": ["A carrier's mass is the harmonic mean over directions.", "The distance to the next band is the least at one k-point, among the states within 0.1 eV of the edge.", "Spin–orbit coupling splits a degenerate valence top, and can make the holes' density-of-states mass lighter.", "The moments are held in their order, which a real crystal may have lost at 300 K. Another order, even of nearly the same energy, can halve or double a heavy mass.", "Values are capped at 50 mₑ. A heavier mass is only rough, and the interpolation's noise can make it far too light.", "The remaining notes are on the crystal's structure and ground state.", "r²SCAN binds monovalent Cu in halides too weakly against divalent Cu and the metal, by 0.3 to 0.5 eV for each Cu atom in our tests against measurement. So it makes the real CuCl, CuBr and CuI unstable, and halides with less Cu too stable.", "Without a U, the gap in r²SCAN+rVV10 of a compound with moments on an open d shell can be several times too narrow.", "r²SCAN+rVV10 can choose the wrong magnetic order, or give one to a crystal that really has none."], "caution": "Some of these results are doubtful; see the notes after them.", "structure": {"cell": {"a": 3.821, "b": 9.99, "c": 15.998, "beta": 97.86}, "sites": [["Cu", "2a", 0, 0, 0], ["C", "4e", 0.0057, 0.1236, 0.8322], ["C", "4e", 0.0133, 0.7279, 0.7257], ["C", "4e", 0.14, 0.7296, 0.0674], ["C", "4e", 0.1698, 0.6294, 0.1285], ["N", "4e", 0.0523, 0.6468, 0.5883], ["N", "4e", 0.1009, 0.6479, 0.206], ["H", "4e", 0.0434, 0.2114, 0.7105], ["H", "4e", 0.0695, 0.0225, 0.8152], ["H", "4e", 0.1867, 0.7117, 0.0032], ["Br", "4e", 0.435, 0.1324, 0.0882], ["Cl", "4e", 0.3026, 0.029, 0.6023]], "relaxed_in": "r²SCAN+rVV10", "starting_structure": "a measured one from the Crystallography Open Database"}, "values": {"electron_mass_mₑ": 8.2, "electron_masses_by_direction_mₑ": {"along b": 3.3, "at 22° from a": 25, "at 16° from [101]": 38}, "electron_density_of_states_mass_mₑ": 7.1, "effective_density_of_conduction_states_at_300_K_per_cm3": 4.8e+20, "distance_to_the_next_conduction_band_of_its_spin_eV": 0.0, "hole_mass_mₑ": 2.6, "hole_masses_by_direction_mₑ": {"along a": 1.0, "along b": 5.2, "normal to the ab plane": "over 50"}, "hole_density_of_states_mass_mₑ": 4.5, "effective_density_of_valence_states_at_300_K_per_cm3": 2.4e+20, "distance_to_the_next_valence_band_of_its_spin_eV": 0.0}, "ground_state": {"method": "r²SCAN+rVV10", "program": "dft", "energy_above_hull_meV_per_atom": 286, "magnetic_order": "antiferromagnetic"}, "notes_on_the_results": {"notes": ["Holes: 1.04 mₑ along a, 5.18 along b and 240 normal to the ab plane, with a harmonic mean of 2.59. Their density-of-states mass, with all bands and valleys, is 4.47 mₑ. Two bands of one spin meet at the edge.", "The gap of these bands, 1.13 eV, is well under HSE06's, 2.65, but HSE06 can overstate the gaps of such compounds, so either may be the nearer.", "The magnetic cell is twice as large as the crystal's primitive cell. That folds the bands, so the next band can be the same one, brought from another wavevector."]}, "run_times": {"this_property": ["r²SCAN+rVV10 single point with band energies, 7 runs (92 atoms, 36 k-points, spin-polarised): from 85 s (bands at 20 k-points) to 6.0 min (bands at 175 k-points) on 16 vCPUs (AMD EPYC), summing to 35 min.", "BoltzTraP2, band interpolation and Boltzmann transport (92 atoms, 12 bands, 291 irreducible k-points): 4 s on 4 vCPUs (AMD EPYC).", "Together these used 9.3 vCPU-hours."]}}